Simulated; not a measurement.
{"formula": "YB3O6", "space_group": "Ibam", "property": "point defect", "of": {"defect": "Zr on Y's site"}, "method": {"name": "HSE06 supercell at one k-point, with the atoms held where r²SCAN left them after a search in PBEsol, and corrected for its size", "program": "VASP 6.6.1, with our DFT code for the band gap and the permittivities, and pydefect 0.10.1 for the correction"}, "notes": ["Charges from +1 to −1 were calculated, in a supercell of 80 atoms whose images lie 9.8 Å apart. There, at one mean-value k-point, away from Γ, VASP relaxed ten defect structures with PBEsol, and then, with r²SCAN, the best at each charge that the defect held. A relaxation stops, often at its first step in the second functional, once it is predicted to gain under 4 meV more in the first or 8 meV in the second, and that gain is counted. One that runs out of steps may have up to 50 meV left. The size correction (after Kumagai and Oba) uses a static permittivity of 7.4 to 8.9 by axis.", "Where Zr has a partly filled d or f shell, its levels are less sure, since its structures and spins come from semilocal functionals, and a hybrid too can misplace such a shell.", "Only the nearest neighbours are listed, so longer bonds may be left out.", "The remaining notes are on the crystal's structure and ground state.", "The gap in r²SCAN is typically 20 to 30% too narrow, by our tests."], "caution": "Some of these results are doubtful; see the notes after them.", "structure": {"cell": {"a": 6.062, "b": 8.327, "c": 7.759}, "sites": [["Y", "4a", 0, 0, 0.25], ["B", "4b", 0.5, 0, 0.25], ["B", "8j", 0.1199, 0.3142, 0], ["O", "8j", 0.0664, 0.1588, 0], ["O", "16k", 0.1529, 0.3997, 0.1519]], "relaxed_in": "r²SCAN", "starting_structure": "a calculated one from the Materials Project"}, "values": {"host_band_gap_eV": 6.93, "stable_charges": [1, 0], "transition_levels": [{"charges": "+1/0", "above_valence_band_eV": 4.34, "below_conduction_band_eV": 2.59}]}, "ground_state": {"method": "r²SCAN", "program": "our DFT code", "energy_above_hull_meV_per_atom": 0, "magnetic_order": "none"}, "notes_on_the_results": {"notes": ["VASP then ran HSE06 on three of the defect's structures and on the perfect cell, with the atoms held. Those are the states that were stable in r²SCAN or might become so, with any other spin that lay lowest in PBEsol but that neither of the two could hold, and the hybrid hasn't tested any other charge. The valence-band top is the perfect cell's highest level, moved by r²SCAN's step from its k-point to the true top, and the gap of 6.9 eV is HSE06's by our DFT code.", "As the Fermi level rises through the gap, the defect's charge goes from +1 to 0. (+1/0) lies 4.34 eV above the valence-band top and 2.59 eV below the conduction-band bottom. No negative state was found to be stable in the gap (though the crossing (0/−1) lies only 0.34 eV inside the conduction band).", "Counting from the valence-band top, the study from r²SCAN's energies, in the same gap, has (+1/0) at 4.44 eV.", "At a charge of +1, it has 8 O at 2.26 Å, where Y had 8 O at 2.39 Å. At a charge of 0, with one unpaired electron and 97% of the atoms' spin on one Zr, it has 8 O at 2.33 to 2.37 Å, where Y had 8 O at 2.39 Å.", "HSE06 often makes so wide a gap too narrow, by a few tenths of an eV or, in the widest, by over 2 eV, so levels may lie further from one edge or both than is given, and one just inside the true gap may be missed.", "Another form of this crystal is 1 meV per atom lower, so this one may be unstable to a distortion that this supercell can't hold.", "The remaining notes are on the crystal's structure and ground state.", "The crystal's relaxation began in space group C2/c with 20 atoms in the primitive cell, and ended within 0.03 Å of the higher symmetry of space group Ibam."], "on_the_method": {"known_error": "Twenty donors' levels were 0.13 eV from measured ones on average, but the eight deeper than 0.1 eV were 0.3 off and the worst 1.2."}}, "run_times": {"this_property": ["Our DFT code, r²SCAN single point (20 atoms, 45 k-points): 13 s on 4 vCPUs (Intel Xeon).", "Our DFT code, r²SCAN single point (20 atoms, 6×6×6 k-mesh): 7 s on 16 vCPUs (AMD EPYC).", "Our DFT code, HSE06 single point with band energies (20 atoms, 3×3×3 k-mesh, bands at 1 k-point): 21 s on 16 vCPUs (AMD EPYC).", "Our DFT code, r²SCAN single point with band energies (20 atoms, 100 k-points, bands at 4 k-points): 10 s on 4 vCPUs (Intel Xeon).", "Our DFT code, r²SCAN DFPT Γ-point phonons, permittivity and Born charges with their ground state (20 atoms, 45 k-points, further k-points of its own for the field's response): 19 s on 16 vCPUs (AMD EPYC).", "pydefect, finite-size charge corrections, 12 runs: 2 to 3 s each on 4 vCPUs, summing to 28 s.", "Its runs, timed or not, include those on the perfect crystal, and the semilocal search for the defect's structures."]}}